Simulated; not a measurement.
{"material": "amorphous Ta₀.₈Al₀.₂O₂.₃ on 4H-SiC", "family": "amorphous insulators on GaN and silicon carbide", "design": {"channel": "4H-SiC", "host": "Ta", "guest": "Al", "share": 0.2, "nitrogen": 0}, "what": "one cell of amorphous Ta₀.₈Al₀.₂O₂.₃", "formula": "Al6Ta24O69", "method": "Quenched from the melt with the learned potential PET-MAD, which also gave the vibrations, and relaxed with its cell in r²SCAN (our DFT code). The gap with vibrations is from one snapshot, so its difference from the gap at rest is noisy. A gap is at Γ. It passes over one filled level for every 20 anions, and up to as many empty ones that are spread over fewer than ten atoms. The optical permittivity is from r²SCAN in VASP.", "check_against_measurements": {"summary": "Barriers for holes were compared with 18 photoemission values from three groups, mostly of simple oxides on GaN. A change of insulator within one group's values was 0.63 eV off, against 1.03 eV for predicting no change, but among the metal oxides alone it was hardly better than predicting no change. Barriers for electrons failed the same check (1.6 eV off, no better than no change), and oxynitrides, the interface's own dipole and the other properties are unchecked.", "properties": {"barrier for holes": {"bar": "missed, with an error in a change of 0.63 eV, where 0.5 was allowed and predicting no change gives 1.03", "least_change_taken_as_resolved": "0.65 eV"}}, "failed": {"barrier for electrons": "an error in a change of 1.63 eV, against a bar of 0.50 and 1.60 for predicting no change"}}, "known_limit": "Against 12 measured cases on GaN and SiC, ten of this method's conduction edges were within about 0.8 eV, as often high as low. MgO's was about 3 eV too low, and that of an oxide of Al and Ti 1.5 eV too high. So a change in the barrier for electrons between insulators was no better than predicting none.", "caveats": ["By our own rule, a cell is partly crystallised if its cations' strongest Bragg peak is over half a perfect crystal's. Glassy ones have 0.15 to 0.4 of it, and some lie between.", "The hybrid's gaps of these glasses can miss those of real films by about 2 eV either way. Silica's is 9.9 eV against a measured 8.9 (Afanas'ev and Stesmans, 2000), and MgO's barriers on GaN are 2.3 eV for holes and 0.1 for electrons, against a measured 1.2 and 2.8 (Supardan and colleagues, 2019)."], "quench_ps": 14.4, "partly_crystallised": false, "density_g_cm3": 6.08, "optical_permittivity_zz": 3.575, "gap_ev": {"r2scan": 3.718, "hse06": 4.818, "dielectric_dependent_pbe0": 5.875, "dielectric_dependent_pbe0_with_vibrations": 5.55}, "cations": {"Al": {"anions_around": 4.333, "median_bond_angstrom": 1.802}, "Ta": {"anions_around": 5.417, "median_bond_angstrom": 1.947}}, "largest_force_left_ev_angstrom": 0.015, "structure_from_learned_potential": {"lattice_angstrom": [[11.461, 0.0, 0.0], [0.0, 11.461, 0.0], [0.0, 0.0, 11.461]], "sites_fractional": [["O", 0.1435, 0.3445, 0.5984], ["Ta", 0.9196, 0.1746, 0.8389], ["O", 0.9106, 0.5156, 0.909], ["O", 0.8932, 0.0364, 0.5053], ["Ta", 0.0206, 0.0329, 0.4012], ["O", 0.4251, 0.3434, 0.3606], ["O", 0.8395, 0.7904, 0.6479], ["Ta", 0.1196, 0.9266, 0.8102], ["O", 0.0798, 0.1745, 0.4311], ["O", 0.6644, 0.5789, 0.6772], ["Ta", 0.4868, 0.1774, 0.3541], ["O", 0.6785, 0.92, 0.7368], ["O", 0.347, 0.6363, 0.7351], ["O", 0.4152, 0.1879, 0.9569], ["O", 0.1759, 0.1008, 0.0865], ["Ta", 0.991, 0.4821, 0.7814], ["Ta", 0.0365, 0.0283, 0.0886], ["Ta", 0.9992, 0.749, 0.588], ["O", 0.0211, 0.942, 0.9344], ["Ta", 0.2647, 0.8243, 0.4504], ["O", 0.476, 0.5323, 0.5119], ["O", 0.9772, 0.0563, 0.244], ["O", 0.9314, 0.6236, 0.2552], ["Al", 0.864, 0.48, 0.5164], ["O", 0.5033, 0.4692, 0.7741], ["O", 0.961, 0.8318, 0.439], ["O", 0.0254, 0.3137, 0.7971], ["O", 0.2774, 0.9847, 0.8408], ["O", 0.6277, 0.2618, 0.3838], ["O", 0.4661, 0.0805, 0.7341], ["O", 0.8743, 0.8313, 0.2278], ["O", 0.3028, 0.31, 0.1406], ["Al", 0.3076, 0.3972, 0.2712], ["O", 0.5114, 0.895, 0.924], ["O", 0.5762, 0.4967, 0.2798], ["O", 0.6989, 0.4854, 0.8865], ["O", 0.6029, 0.3508, 0.5984], ["O", 0.9313, 0.1357, 0.9989], ["O", 0.8911, 0.71, 0.0088], ["O", 0.1669, 0.7411, 0.5498], ["Ta", 0.9809, 0.7321, 0.1336], ["Ta", 0.2671, 0.6714, 0.1773], ["Al", 0.7869, 0.5998, 0.9595], ["O", 0.0834, 0.1131, 0.795], ["O", 0.5311, 0.017, 0.3719], ["O", 0.8639, 0.0549, 0.7484], ["Ta", 0.4223, 0.0306, 0.891], ["O", 0.1827, 0.3971, 0.3486], ["Ta", 0.263, 0.6297, 0.874], ["Ta", 0.7652, 0.9991, 0.613], ["O", 0.5265, 0.397, 0.032], ["O", 0.387, 0.9974, 0.0628], ["O", 0.1634, 0.9429, 0.3996], ["O", 0.4365, 0.7888, 0.4117], ["O", 0.797, 0.2788, 0.8107], ["O", 0.3037, 0.3046, 0.7978], ["O", 0.5682, 0.2758, 0.7998], ["Ta", 0.5847, 0.4157, 0.4323], ["Al", 0.5535, 0.2066, 0.6535], ["O", 0.5373, 0.7516, 0.6617], ["O", 0.9534, 0.3821, 0.4568], ["O", 0.1684, 0.7727, 0.8367], ["Al", 0.0924, 0.3333, 0.4473], ["O", 0.351, 0.8181, 0.1959], ["O", 0.6818, 0.9047, 0.4972], ["O", 0.0432, 0.8938, 0.6701], ["O", 0.7286, 0.5537, 0.0963], ["Ta", 0.493, 0.5926, 0.6595], ["O", 0.7268, 0.4857, 0.4509], ["O", 0.5037, 0.1755, 0.187], ["O", 0.5773, 0.8744, 0.1984], ["O", 0.1394, 0.5247, 0.8457], ["O", 0.3369, 0.9203, 0.5636], ["O", 0.2387, 0.124, 0.6332], ["Ta", 0.6889, 0.4071, 0.7517], ["O", 0.9073, 0.6301, 0.4916], ["Ta", 0.5751, 0.5271, 0.1237], ["O", 0.3226, 0.1295, 0.3007], ["Ta", 0.4396, 0.3579, 0.8932], ["O", 0.7146, 0.7104, 0.8743], ["O", 0.1216, 0.6382, 0.1077], ["O", 0.2168, 0.7099, 0.3276], ["O", 0.6891, 0.729, 0.3533], ["O", 0.3501, 0.5351, 0.2033], ["Ta", 0.1764, 0.2439, 0.7181], ["Ta", 0.3435, 0.1544, 0.1415], ["Ta", 0.6952, 0.7581, 0.725], ["Ta", 0.5763, 0.859, 0.3722], ["O", 0.8495, 0.451, 0.6738], ["Al", 0.3722, 0.0593, 0.6064], ["O", 0.0101, 0.6211, 0.6897], ["O", 0.4546, 0.1671, 0.5337], ["O", 0.5246, 0.6767, 0.0795], ["O", 0.0765, 0.8726, 0.1328], ["O", 0.6796, 0.1299, 0.6123], ["Ta", 0.469, 0.8363, 0.0838], ["O", 0.3195, 0.7179, 0.008], ["Ta", 0.8526, 0.7277, 0.354], ["O", 0.3475, 0.4935, 0.929]]}, "structure_after_r2scan": {"lattice_angstrom": [[11.687, -0.176, -0.063], [-0.176, 11.307, 0.213], [-0.063, 0.213, 11.599]], "sites_fractional": [["O", 0.1716, 0.3053, 0.5767], ["Ta", 0.9236, 0.1765, 0.8334], ["O", 0.9158, 0.5043, 0.9129], ["O", 0.8746, 0.0386, 0.485], ["Ta", 0.0069, 0.0251, 0.3881], ["O", 0.4206, 0.3494, 0.3681], ["O", 0.8354, 0.8094, 0.6345], ["Ta", 0.1463, 0.9421, 0.7944], ["O", 0.0642, 0.1705, 0.4169], ["O", 0.6699, 0.5838, 0.6751], ["Ta", 0.4785, 0.1829, 0.3618], ["O", 0.6911, 0.9274, 0.7445], ["O", 0.3548, 0.6274, 0.7184], ["O", 0.4115, 0.1993, 0.9626], ["O", 0.1885, 0.0881, 0.0871], ["Ta", 0.9776, 0.4837, 0.7764], ["Ta", 0.0489, 0.0138, 0.0774], ["Ta", 0.9948, 0.7615, 0.593], ["O", 0.0622, 0.929, 0.927], ["Ta", 0.2533, 0.8261, 0.4505], ["O", 0.4893, 0.5456, 0.5043], ["O", 0.9834, 0.0458, 0.2279], ["O", 0.901, 0.6105, 0.273], ["Al", 0.8666, 0.4794, 0.5158], ["O", 0.5131, 0.4729, 0.7738], ["O", 0.9548, 0.8371, 0.4385], ["O", 0.0296, 0.3151, 0.7735], ["O", 0.2954, 0.9812, 0.8739], ["O", 0.6191, 0.267, 0.394], ["O", 0.4676, 0.0768, 0.7383], ["O", 0.8677, 0.8238, 0.2344], ["O", 0.3017, 0.314, 0.1452], ["Al", 0.3054, 0.3974, 0.2745], ["O", 0.5266, 0.9067, 0.9358], ["O", 0.5752, 0.5019, 0.2755], ["O", 0.7061, 0.4809, 0.883], ["O", 0.5974, 0.3579, 0.5987], ["O", 0.9391, 0.1128, 0.9872], ["O", 0.8967, 0.6954, 0.018], ["O", 0.1521, 0.7356, 0.5447], ["Ta", 0.9693, 0.7159, 0.1519], ["Ta", 0.2544, 0.6653, 0.1707], ["Al", 0.7936, 0.5918, 0.9571], ["O", 0.085, 0.1169, 0.8076], ["O", 0.5256, 0.0226, 0.3772], ["O", 0.8743, 0.0686, 0.7301], ["Ta", 0.437, 0.042, 0.901], ["O", 0.1785, 0.3938, 0.3413], ["Ta", 0.2543, 0.6262, 0.8471], ["Ta", 0.7633, 0.0095, 0.609], ["O", 0.5215, 0.4105, 0.026], ["O", 0.4207, 0.0136, 0.077], ["O", 0.153, 0.9451, 0.4018], ["O", 0.4269, 0.7926, 0.4154], ["O", 0.8018, 0.2804, 0.8146], ["O", 0.3128, 0.2983, 0.7826], ["O", 0.5699, 0.2729, 0.7989], ["Ta", 0.5857, 0.4252, 0.4307], ["Al", 0.5496, 0.2076, 0.6537], ["O", 0.5437, 0.7573, 0.67], ["O", 0.9716, 0.3896, 0.4849], ["O", 0.1967, 0.781, 0.7987], ["Al", 0.0934, 0.3255, 0.4424], ["O", 0.3488, 0.811, 0.1548], ["O", 0.6623, 0.9109, 0.5162], ["O", 0.0474, 0.9038, 0.6675], ["O", 0.7202, 0.5563, 0.0886], ["Ta", 0.5007, 0.597, 0.654], ["O", 0.7344, 0.4842, 0.4443], ["O", 0.4996, 0.1956, 0.1989], ["O", 0.5867, 0.8775, 0.2186], ["O", 0.1368, 0.5193, 0.8123], ["O", 0.3325, 0.9176, 0.5625], ["O", 0.2337, 0.082, 0.6769], ["Ta", 0.6874, 0.4061, 0.7512], ["O", 0.9067, 0.6335, 0.5023], ["Ta", 0.5698, 0.5359, 0.1194], ["O", 0.3213, 0.1262, 0.303], ["Ta", 0.4388, 0.3635, 0.8886], ["O", 0.7355, 0.7085, 0.8677], ["O", 0.0999, 0.6165, 0.1526], ["O", 0.2279, 0.7279, 0.3201], ["O", 0.6814, 0.7352, 0.3781], ["O", 0.3461, 0.5391, 0.2067], ["Ta", 0.1806, 0.2371, 0.7184], ["Ta", 0.3449, 0.1593, 0.1462], ["Ta", 0.7027, 0.765, 0.7237], ["Ta", 0.5677, 0.8633, 0.3886], ["O", 0.8441, 0.4518, 0.6711], ["Al", 0.3687, 0.0516, 0.6185], ["O", 0.9855, 0.6412, 0.7102], ["O", 0.4421, 0.1676, 0.5418], ["O", 0.5204, 0.687, 0.0702], ["O", 0.0698, 0.8555, 0.1356], ["O", 0.6754, 0.1379, 0.6121], ["Ta", 0.4895, 0.8529, 0.0949], ["O", 0.2662, 0.6741, 0.0001], ["Ta", 0.84, 0.7248, 0.3662], ["O", 0.3404, 0.4848, 0.9077]]}, "run_times": ["r²SCAN and HSE06 on the channel's crystal in our DFT code (8 atoms): 8 s on 16 vCPUs (Intel Xeon).", "melt, quench and vibrations of the glass with PET-MAD, 6 runs (99 atoms): 953 to 1,958 s each on 4 vCPUs (AMD EPYC, Intel Xeon).", "r²SCAN relaxation of the glass in our DFT code, 6 runs (99 atoms): 158 to 726 s each on 16 vCPUs (AMD EPYC, Intel Xeon).", "levels of the glass in our DFT code, once with HSE06 and twice with dielectric-dependent PBE0, 6 runs (99 atoms): 234 to 569 s each on 16 vCPUs (AMD EPYC, Intel Xeon).", "melt and quench of the insulator on the channel with PET-MAD, 10 runs (279 atoms): 725 to 3,157 s each on 16 vCPUs (AMD EPYC, Intel Xeon).", "r²SCAN relaxation of the stack in our DFT code, 10 runs (375 atoms): 165 to 939 s each on 16 vCPUs (AMD EPYC, Intel Xeon)."]}